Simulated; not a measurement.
{"material": "amorphous Ti₀.₈Y₀.₂O₁.₉ on GaN", "family": "amorphous insulators on GaN and silicon carbide", "design": {"channel": "GaN", "host": "Ti", "guest": "Y", "share": 0.2, "nitrogen": 0}, "what": "one periodic stack of amorphous Ti₀.₈Y₀.₂O₁.₉ and GaN(0001), with two interfaces", "formula": "Ga120Ti32Y8H18N120O85", "method": "Quenched from the melt with the learned potential PET-MAD, and partly relaxed in r²SCAN with the channel's inner planes held. The barriers use this stack's line-up, HSE06 edges for the channel, and dielectric-dependent PBE0 edges for the vibrating glass. The channel is two mirrored halves, whose backs are capped with hydrogen and face each other across a gap.", "check_against_measurements": {"summary": "Barriers for holes were compared with 18 photoemission values from three groups, mostly of simple oxides on GaN. A change of insulator within one group's values was 0.63 eV off, against 1.03 eV for predicting no change, but among the metal oxides alone it was hardly better than predicting no change. Barriers for electrons failed the same check (1.6 eV off, no better than no change), and oxynitrides, the interface's own dipole and the other properties are unchecked.", "properties": {"barrier for holes": {"bar": "missed, with an error in a change of 0.63 eV, where 0.5 was allowed and predicting no change gives 1.03", "least_change_taken_as_resolved": "0.65 eV"}}, "failed": {"barrier for electrons": "an error in a change of 1.63 eV, against a bar of 0.50 and 1.60 for predicting no change"}}, "caveats": ["The hybrid's gaps of these glasses can miss those of real films by about 2 eV either way. Silica's is 9.9 eV against a measured 8.9 (Afanas'ev and Stesmans, 2000), and MgO's barriers on GaN are 2.3 eV for holes and 0.1 for electrons, against a measured 1.2 and 2.8 (Supardan and colleagues, 2019)."], "caution": "Some of these results are doubtful; see the notes after them.", "against_photoemission": "This very pair wasn't compared. In the check's TiO₂ on GaN, the insulator's conduction edge over the channel's valence edge is 0.53 eV above one group's measured value, and the barrier for holes is 0.34 eV above one group's measured value. This design may miss by another amount.", "quench_ps": 13.8, "barriers_ev": {"electrons": 1.237, "holes": 0.537}, "r2scan_gap_at_one_k_point_ev": 2.216, "largest_force_left_ev_angstrom": 0.107, "structure_from_learned_potential": {"lattice_angstrom": [[9.567, 5.524, 0.0], [-9.567, 5.524, 0.0], [0.0, 0.0, 46.749]], "sites_fractional": [["Ga", 1.0, 0.5079, 0.5999], ["Ga", 0.1717, 0.8396, 0.5985], ["Ga", 0.0022, 0.0059, 0.5999], ["Ga", 0.1674, 0.3368, 0.602], ["Ga", 0.3324, 0.6688, 0.5988], ["Ga", 0.3324, 0.172, 0.6008], ["Ga", 0.4994, 0.5039, 0.5993], ["Ga", 0.667, 0.8369, 0.5998], ["Ga", 0.5013, 0.0045, 0.599], ["Ga", 0.6715, 0.3431, 0.6019], ["Ga", 0.8323, 0.6715, 0.599], ["Ga", 0.8326, 0.1703, 0.6009], ["N", 0.1671, 0.6702, 0.5852], ["N", 0.3369, 0.0085, 0.5859], ["N", 0.1678, 0.1725, 0.586], ["N", 0.3318, 0.5009, 0.5862], ["N", 0.4999, 0.8359, 0.5862], ["N", 0.5018, 0.3374, 0.5876], ["N", 0.665, 0.6708, 0.5856], ["N", 0.8341, 0.0038, 0.5866], ["N", 0.6686, 0.1746, 0.5868], ["N", 0.8346, 0.5063, 0.5857], ["N", 0.0021, 0.8383, 0.587], ["N", 0.0003, 0.3381, 0.5883], ["Ga", 0.1665, 0.6667, 0.5441], ["Ga", 0.3341, 0.0016, 0.5444], ["Ga", 0.1673, 0.1679, 0.5448], ["Ga", 0.3327, 0.4994, 0.5446], ["Ga", 0.5, 0.8334, 0.5445], ["Ga", 0.5005, 0.3335, 0.5453], ["Ga", 0.6662, 0.6672, 0.5443], ["Ga", 0.8335, 0.0006, 0.5448], ["Ga", 0.6673, 0.1684, 0.5451], ["Ga", 0.8332, 0.5003, 0.5445], ["Ga", 0.0003, 0.834, 0.5447], ["Ga", 0.0004, 0.3339, 0.5455], ["N", 0.0, 0.5, 0.5309], ["N", 0.1667, 0.8333, 0.5309], ["N", 0.0, 0.0, 0.5309], ["N", 0.1667, 0.3333, 0.5309], ["N", 0.3333, 0.6667, 0.5309], ["N", 0.3333, 0.1667, 0.5309], ["N", 0.5, 0.5, 0.5309], ["N", 0.6667, 0.8333, 0.5309], ["N", 0.5, 0.0, 0.5309], ["N", 0.6667, 0.3333, 0.5309], ["N", 0.8333, 0.6667, 0.5309], ["N", 0.8333, 0.1667, 0.5309], ["Ga", 0.0, 0.5, 0.4891], ["Ga", 0.1667, 0.8333, 0.4891], ["Ga", 0.0, 0.0, 0.4891], ["Ga", 0.1667, 0.3333, 0.4891], ["Ga", 0.3333, 0.6667, 0.4891], ["Ga", 0.3333, 0.1667, 0.4891], ["Ga", 0.5, 0.5, 0.4891], ["Ga", 0.6667, 0.8333, 0.4891], ["Ga", 0.5, 0.0, 0.4891], ["Ga", 0.6667, 0.3333, 0.4891], ["Ga", 0.8333, 0.6667, 0.4891], ["Ga", 0.8333, 0.1667, 0.4891], ["N", 0.1667, 0.6667, 0.4754], ["N", 0.3333, 1.0, 0.4754], ["N", 0.1667, 0.1667, 0.4754], ["N", 0.3333, 0.5, 0.4754], ["N", 0.5, 0.8333, 0.4754], ["N", 0.5, 0.3333, 0.4754], ["N", 0.6667, 0.6667, 0.4754], ["N", 0.8333, 1.0, 0.4754], ["N", 0.6667, 0.1667, 0.4754], ["N", 0.8333, 0.5, 0.4754], ["N", 0.0, 0.8333, 0.4754], ["N", 1.0, 0.3333, 0.4754], ["Ga", 0.1667, 0.6667, 0.4335], ["Ga", 0.3333, 1.0, 0.4335], ["Ga", 0.1667, 0.1667, 0.4335], ["Ga", 0.3333, 0.5, 0.4335], ["Ga", 0.5, 0.8333, 0.4335], ["Ga", 0.5, 0.3333, 0.4335], ["Ga", 0.6667, 0.6667, 0.4335], ["Ga", 0.8333, 1.0, 0.4335], ["Ga", 0.6667, 0.1667, 0.4335], ["Ga", 0.8333, 0.5, 0.4335], ["Ga", 0.0, 0.8333, 0.4335], ["Ga", 1.0, 0.3333, 0.4335], ["N", 0.0, 0.5, 0.4198], ["N", 0.1667, 0.8333, 0.4198], ["N", 0.0, 0.0, 0.4198], ["N", 0.1667, 0.3333, 0.4198], ["N", 0.3333, 0.6667, 0.4198], ["N", 0.3333, 0.1667, 0.4198], ["N", 0.5, 0.5, 0.4198], ["N", 0.6667, 0.8333, 0.4198], ["N", 0.5, 0.0, 0.4198], ["N", 0.6667, 0.3333, 0.4198], ["N", 0.8333, 0.6667, 0.4198], ["N", 0.8333, 0.1667, 0.4198], ["Ga", 0.0, 0.5, 0.378], ["Ga", 0.1667, 0.8333, 0.378], ["Ga", 0.0, 0.0, 0.378], ["Ga", 0.1667, 0.3333, 0.378], ["Ga", 0.3333, 0.6667, 0.378], ["Ga", 0.3333, 0.1667, 0.378], ["Ga", 0.5, 0.5, 0.378], ["Ga", 0.6667, 0.8333, 0.378], ["Ga", 0.5, 0.0, 0.378], ["Ga", 0.6667, 0.3333, 0.378], ["Ga", 0.8333, 0.6667, 0.378], ["Ga", 0.8333, 0.1667, 0.378], ["N", 0.1667, 0.6667, 0.3643], ["N", 0.3333, 1.0, 0.3643], ["N", 0.1667, 0.1667, 0.3643], ["N", 0.3333, 0.5, 0.3643], ["N", 0.5, 0.8333, 0.3643], ["N", 0.5, 0.3333, 0.3643], ["N", 0.6667, 0.6667, 0.3643], ["N", 0.8333, 1.0, 0.3643], ["N", 0.6667, 0.1667, 0.3643], ["N", 0.8333, 0.5, 0.3643], ["N", 0.0, 0.8333, 0.3643], ["N", 1.0, 0.3333, 0.3643], ["H", 0.3333, 1.0, 0.3424], ["H", 0.1667, 0.1667, 0.3424], ["H", 0.3333, 0.5, 0.3424], ["H", 0.5, 0.8333, 0.3424], ["H", 0.6667, 0.6667, 0.3424], ["H", 0.6667, 0.1667, 0.3424], ["H", 0.8333, 0.5, 0.3424], ["H", 0.0, 0.8333, 0.3424], ["H", 1.0, 0.3333, 0.3424], ["Ga", 0.9993, 0.4951, 0.006], ["Ga", 0.1626, 0.8316, 0.9985], ["Ga", 0.0003, 0.0079, 0.0], ["Ga", 0.1646, 0.3346, 0.0008], ["Ga", 0.333, 0.6643, 0.0009], ["Ga", 0.3309, 0.1677, 0.0], ["Ga", 0.5015, 0.4956, 0.0001], ["Ga", 0.6598, 0.8294, 0.9991], ["Ga", 0.4981, 0.9953, 0.0002], ["Ga", 0.6619, 0.3265, 0.9986], ["Ga", 0.8339, 0.672, 0.9998], ["Ga", 0.8254, 0.1615, 0.0008], ["N", 0.1644, 0.665, 0.0137], ["N", 0.3303, 0.9977, 0.0122], ["N", 0.1678, 0.1706, 0.0148], ["N", 0.3357, 0.4983, 0.0136], ["N", 0.497, 0.83, 0.0147], ["N", 0.501, 0.3312, 0.0142], ["N", 0.6644, 0.6656, 0.0138], ["N", 0.8261, 0.9948, 0.0133], ["N", 0.6621, 0.164, 0.0144], ["N", 0.8313, 0.4992, 0.0115], ["N", 0.0003, 0.8386, 0.013], ["N", 0.9929, 0.3267, 0.0155], ["Ga", 0.1679, 0.6681, 0.0561], ["Ga", 0.3333, 0.0, 0.0548], ["Ga", 0.1672, 0.1671, 0.0559], ["Ga", 0.3342, 0.4997, 0.0555], ["Ga", 0.5006, 0.8333, 0.0558], ["Ga", 0.5001, 0.3331, 0.0555], ["Ga", 0.6659, 0.6668, 0.0554], ["Ga", 0.8321, 0.9987, 0.0553], ["Ga", 0.6661, 0.1664, 0.0557], ["Ga", 0.8312, 0.4996, 0.0555], ["Ga", 0.0004, 0.8346, 0.0551], ["Ga", 0.9992, 0.3311, 0.0569], ["N", 0.0, 0.5, 0.0692], ["N", 0.1667, 0.8333, 0.0692], ["N", 0.0, 0.0, 0.0692], ["N", 0.1667, 0.3333, 0.0692], ["N", 0.3333, 0.6667, 0.0692], ["N", 0.3333, 0.1667, 0.0692], ["N", 0.5, 0.5, 0.0692], ["N", 0.6667, 0.8333, 0.0692], ["N", 0.5, 0.0, 0.0692], ["N", 0.6667, 0.3333, 0.0692], ["N", 0.8333, 0.6667, 0.0692], ["N", 0.8333, 0.1667, 0.0692], ["Ga", 0.0, 0.5, 0.1111], ["Ga", 0.1667, 0.8333, 0.1111], ["Ga", 0.0, 0.0, 0.1111], ["Ga", 0.1667, 0.3333, 0.1111], ["Ga", 0.3333, 0.6667, 0.1111], ["Ga", 0.3333, 0.1667, 0.1111], ["Ga", 0.5, 0.5, 0.1111], ["Ga", 0.6667, 0.8333, 0.1111], ["Ga", 0.5, 0.0, 0.1111], ["Ga", 0.6667, 0.3333, 0.1111], ["Ga", 0.8333, 0.6667, 0.1111], ["Ga", 0.8333, 0.1667, 0.1111], ["N", 0.1667, 0.6667, 0.1248], ["N", 0.3333, 1.0, 0.1248], ["N", 0.1667, 0.1667, 0.1248], ["N", 0.3333, 0.5, 0.1248], ["N", 0.5, 0.8333, 0.1248], ["N", 0.5, 0.3333, 0.1248], ["N", 0.6667, 0.6667, 0.1248], ["N", 0.8333, 1.0, 0.1248], ["N", 0.6667, 0.1667, 0.1248], ["N", 0.8333, 0.5, 0.1248], ["N", 0.0, 0.8333, 0.1248], ["N", 1.0, 0.3333, 0.1248], ["Ga", 0.1667, 0.6667, 0.1667], ["Ga", 0.3333, 1.0, 0.1667], ["Ga", 0.1667, 0.1667, 0.1667], ["Ga", 0.3333, 0.5, 0.1667], ["Ga", 0.5, 0.8333, 0.1667], ["Ga", 0.5, 0.3333, 0.1667], ["Ga", 0.6667, 0.6667, 0.1667], ["Ga", 0.8333, 1.0, 0.1667], ["Ga", 0.6667, 0.1667, 0.1667], ["Ga", 0.8333, 0.5, 0.1667], ["Ga", 0.0, 0.8333, 0.1667], ["Ga", 1.0, 0.3333, 0.1667], ["N", 0.0, 0.5, 0.1804], ["N", 0.1667, 0.8333, 0.1804], ["N", 0.0, 0.0, 0.1804], ["N", 0.1667, 0.3333, 0.1804], ["N", 0.3333, 0.6667, 0.1804], ["N", 0.3333, 0.1667, 0.1804], ["N", 0.5, 0.5, 0.1804], ["N", 0.6667, 0.8333, 0.1804], ["N", 0.5, 0.0, 0.1804], ["N", 0.6667, 0.3333, 0.1804], ["N", 0.8333, 0.6667, 0.1804], ["N", 0.8333, 0.1667, 0.1804], ["Ga", 0.0, 0.5, 0.2222], ["Ga", 0.1667, 0.8333, 0.2222], ["Ga", 0.0, 0.0, 0.2222], ["Ga", 0.1667, 0.3333, 0.2222], ["Ga", 0.3333, 0.6667, 0.2222], ["Ga", 0.3333, 0.1667, 0.2222], ["Ga", 0.5, 0.5, 0.2222], ["Ga", 0.6667, 0.8333, 0.2222], ["Ga", 0.5, 0.0, 0.2222], ["Ga", 0.6667, 0.3333, 0.2222], ["Ga", 0.8333, 0.6667, 0.2222], ["Ga", 0.8333, 0.1667, 0.2222], ["N", 0.1667, 0.6667, 0.2359], ["N", 0.3333, 1.0, 0.2359], ["N", 0.1667, 0.1667, 0.2359], ["N", 0.3333, 0.5, 0.2359], ["N", 0.5, 0.8333, 0.2359], ["N", 0.5, 0.3333, 0.2359], ["N", 0.6667, 0.6667, 0.2359], ["N", 0.8333, 1.0, 0.2359], ["N", 0.6667, 0.1667, 0.2359], ["N", 0.8333, 0.5, 0.2359], ["N", 0.0, 0.8333, 0.2359], ["N", 1.0, 0.3333, 0.2359], ["H", 0.3333, 1.0, 0.2577], ["H", 0.1667, 0.1667, 0.2577], ["H", 0.3333, 0.5, 0.2577], ["H", 0.5, 0.8333, 0.2577], ["H", 0.6667, 0.6667, 0.2577], ["H", 0.6667, 0.1667, 0.2577], ["H", 0.8333, 0.5, 0.2577], ["H", 0.0, 0.8333, 0.2577], ["H", 1.0, 0.3333, 0.2577], ["Ti", 0.6549, 0.6661, 0.6597], ["O", 0.818, 0.6931, 0.9613], ["Ti", 0.6534, 0.1481, 0.9369], ["O", 0.658, 0.6513, 0.791], ["Ti", 0.169, 0.6898, 0.6573], ["O", 0.3916, 0.0289, 0.8593], ["O", 0.7082, 0.8494, 0.7361], ["Ti", 0.3515, 0.5316, 0.6653], ["O", 0.6675, 0.5843, 0.8499], ["O", 0.3447, 0.1925, 0.7535], ["O", 0.0279, 0.037, 0.6388], ["O", 0.7045, 0.3857, 0.6402], ["Y", 0.3354, 0.71, 0.8173], ["Ti", 0.781, 0.7091, 0.8248], ["Y", 0.6842, 0.2543, 0.7171], ["Ti", 0.8523, 0.0647, 0.8287], ["Ti", 0.4782, 0.817, 0.935], ["O", 0.0254, 0.1296, 0.8142], ["Ti", 0.0323, 0.6022, 0.8303], ["O", 0.0151, 0.0892, 0.965], ["O", 0.1611, 0.8074, 0.7369], ["O", 0.4732, 0.1056, 0.7991], ["O", 0.7911, 0.8804, 0.8299], ["O", 0.7499, 0.9694, 0.6911], ["O", 0.8202, 0.1789, 0.9612], ["O", 0.2001, 0.3262, 0.7418], ["O", 0.8093, 0.1457, 0.6404], ["O", 0.4946, 0.3735, 0.8035], ["O", 0.5707, 0.9752, 0.9104], ["O", 0.115, 0.9344, 0.7938], ["O", 0.9463, 0.6791, 0.9104], ["O", 0.4854, 0.1474, 0.9189], ["Ti", 0.2512, 0.7122, 0.721], ["O", 0.2026, 0.9201, 0.8993], ["Ti", 0.8169, 0.6222, 0.883], ["O", 0.5034, 0.6604, 0.6831], ["O", 0.7867, 0.2538, 0.911], ["O", 0.2305, 0.3577, 0.8601], ["Ti", 0.6698, 0.004, 0.6577], ["O", 0.325, 0.8142, 0.9182], ["Ti", 0.3855, 0.3189, 0.7207], ["O", 0.9369, 0.8611, 0.7119], ["O", 0.1103, 0.0851, 0.8718], ["Ti", 0.7776, 0.338, 0.8777], ["O", 0.3008, 0.6403, 0.6378], ["O", 0.1274, 0.4977, 0.8287], ["O", 0.6827, 0.6553, 0.9047], ["O", 0.929, 0.1013, 0.911], ["O", 0.8466, 0.4152, 0.6901], ["O", 0.3683, 0.5986, 0.7797], ["Y", 0.4688, 0.5201, 0.8782], ["Ti", 0.9897, 0.2033, 0.9427], ["O", 0.1336, 0.3888, 0.9654], ["Ti", 0.1932, 0.447, 0.7674], ["O", 0.5164, 0.9011, 0.8302], ["O", 0.5785, 0.0439, 0.6917], ["O", 0.8008, 0.6724, 0.6377], ["Ti", 0.8618, 0.1769, 0.765], ["Ti", 0.2305, 0.518, 0.9338], ["O", 0.3299, 0.2012, 0.9617], ["O", 0.3382, 0.6728, 0.962], ["O", 0.7689, 0.1093, 0.8011], ["O", 0.3191, 0.1685, 0.6406], ["Ti", 0.8961, 0.9972, 0.7148], ["Ti", 0.5027, 0.2563, 0.7778], ["O", 0.4803, 0.2455, 0.7012], ["O", 0.9111, 0.5076, 0.861], ["O", 0.0136, 0.33, 0.7821], ["Ti", 0.1599, 0.1619, 0.6605], ["O", 0.2998, 0.371, 0.6893], ["Ti", 0.4712, 0.5277, 0.8006], ["O", 0.2707, 0.8314, 0.6887], ["Ti", 0.395, 0.9873, 0.8979], ["Ti", 0.068, 0.2057, 0.8845], ["O", 0.944, 0.0721, 0.753], ["Ti", 0.125, 0.7545, 0.9242], ["Y", 0.0764, 0.3622, 0.7047], ["O", 0.0137, 0.6963, 0.6798], ["O", 0.9022, 0.6821, 0.755], ["Y", 0.1454, 0.1343, 0.7762], ["O", 0.0018, 0.5499, 0.6389], ["O", 0.8895, 0.2662, 0.7306], ["O", 0.5047, 0.469, 0.7382], ["O", 0.5278, 0.9786, 0.962], ["O", 0.6643, 0.0682, 0.747], ["O", 0.4152, 0.3533, 0.9083], ["O", 0.1428, 0.672, 0.7913], ["Ti", 0.6658, 0.661, 0.9433], ["O", 0.214, 0.5768, 0.6863], ["O", 0.6576, 0.3296, 0.7577], ["Y", 0.7147, 0.6552, 0.7385], ["O", 0.1507, 0.5379, 0.7386], ["O", 0.1131, 0.5732, 0.9244], ["O", 0.5181, 0.0038, 0.6383], ["O", 0.4978, 0.5301, 0.6393], ["O", 0.0301, 0.1445, 0.6932], ["O", 0.2166, 0.8459, 0.6366], ["Y", 0.3937, 0.0555, 0.6701], ["Ti", 0.5332, 0.0666, 0.8319], ["O", 0.4144, 0.63, 0.9142], ["O", 0.1449, 0.3375, 0.9155], ["O", 0.6338, 0.2876, 0.9595], ["O", 0.9225, 0.7692, 0.858], ["O", 0.6884, 0.4224, 0.8905], ["O", 0.1781, 0.7493, 0.8454], ["O", 0.5343, 0.4891, 0.9601], ["O", 0.6662, 0.8409, 0.6403], ["O", 0.1919, 0.0288, 0.6878], ["O", 0.4233, 0.7966, 0.7332], ["Ti", 0.8301, 0.5211, 0.6641], ["O", 0.9526, 0.2207, 0.8553], ["Ti", 0.1269, 0.3319, 0.8293], ["Ti", 0.0511, 0.7603, 0.7771], ["Ti", 0.6048, 0.9258, 0.723], ["O", 0.2503, 0.3527, 0.7986], ["O", 0.6822, 0.2056, 0.8511], ["O", 0.6293, 0.7967, 0.9585], ["Y", 0.1434, 0.9333, 0.8523], ["Ti", 0.4707, 0.3005, 0.9381], ["O", 0.92, 0.6618, 0.8102], ["Ti", 0.0965, 0.8503, 0.7026], ["O", 0.4383, 0.5907, 0.8335], ["O", 0.7147, 0.5917, 0.6877], ["O", 0.1839, 0.3332, 0.6417], ["O", 0.1344, 0.8062, 0.9602]]}, "structure_after_r2scan": {"lattice_angstrom": [[9.567, 5.524, 0.0], [-9.567, 5.524, 0.0], [0.0, 0.0, 46.749]], "sites_fractional": [["Ga", 0.9988, 0.5053, 0.5998], ["Ga", 0.1713, 0.8371, 0.5985], ["Ga", 0.0017, 0.0039, 0.5998], ["Ga", 0.1675, 0.3345, 0.602], ["Ga", 0.3314, 0.666, 0.5987], ["Ga", 0.3323, 0.1695, 0.6008], ["Ga", 0.499, 0.5019, 0.5991], ["Ga", 0.6664, 0.8348, 0.5993], ["Ga", 0.5013, 0.0024, 0.5988], ["Ga", 0.6707, 0.3408, 0.6016], ["Ga", 0.8313, 0.6694, 0.5991], ["Ga", 0.8322, 0.1683, 0.6009], ["N", 0.1664, 0.6679, 0.5851], ["N", 0.3365, 0.0062, 0.5859], ["N", 0.1678, 0.1705, 0.5861], ["N", 0.3315, 0.4988, 0.586], ["N", 0.499, 0.8335, 0.586], ["N", 0.501, 0.3354, 0.5874], ["N", 0.6644, 0.6689, 0.5854], ["N", 0.8339, 0.0023, 0.5865], ["N", 0.6686, 0.1727, 0.5867], ["N", 0.8341, 0.5047, 0.5856], ["N", 0.0018, 0.8364, 0.587], ["N", 0.0004, 0.336, 0.5883], ["Ga", 0.1664, 0.6665, 0.5441], ["Ga", 0.3341, 0.0014, 0.5445], ["Ga", 0.1673, 0.1677, 0.5448], ["Ga", 0.3326, 0.4992, 0.5446], ["Ga", 0.4998, 0.8331, 0.5445], ["Ga", 0.5003, 0.3332, 0.5453], ["Ga", 0.6662, 0.6669, 0.5442], ["Ga", 0.8336, 0.0005, 0.5448], ["Ga", 0.6674, 0.1683, 0.545], ["Ga", 0.8333, 0.5003, 0.5445], ["Ga", 0.0002, 0.8338, 0.5448], ["Ga", 0.0005, 0.3337, 0.5456], ["N", 0.0, 0.5, 0.5309], ["N", 0.1667, 0.8333, 0.5309], ["N", 0.0, 0.0, 0.5309], ["N", 0.1667, 0.3333, 0.5309], ["N", 0.3333, 0.6667, 0.5309], ["N", 0.3333, 0.1667, 0.5309], ["N", 0.5, 0.5, 0.5309], ["N", 0.6667, 0.8333, 0.5309], ["N", 0.5, 0.0, 0.5309], ["N", 0.6667, 0.3333, 0.5309], ["N", 0.8333, 0.6667, 0.5309], ["N", 0.8333, 0.1667, 0.5309], ["Ga", 0.0, 0.5, 0.4891], ["Ga", 0.1667, 0.8333, 0.4891], ["Ga", 0.0, 0.0, 0.4891], ["Ga", 0.1667, 0.3333, 0.4891], ["Ga", 0.3333, 0.6667, 0.4891], ["Ga", 0.3333, 0.1667, 0.4891], ["Ga", 0.5, 0.5, 0.4891], ["Ga", 0.6667, 0.8333, 0.4891], ["Ga", 0.5, 0.0, 0.4891], ["Ga", 0.6667, 0.3333, 0.4891], ["Ga", 0.8333, 0.6667, 0.4891], ["Ga", 0.8333, 0.1667, 0.4891], ["N", 0.1667, 0.6667, 0.4754], ["N", 0.3333, 1.0, 0.4754], ["N", 0.1667, 0.1667, 0.4754], ["N", 0.3333, 0.5, 0.4754], ["N", 0.5, 0.8333, 0.4754], ["N", 0.5, 0.3333, 0.4754], ["N", 0.6667, 0.6667, 0.4754], ["N", 0.8333, 1.0, 0.4754], ["N", 0.6667, 0.1667, 0.4754], ["N", 0.8333, 0.5, 0.4754], ["N", 0.0, 0.8333, 0.4754], ["N", 1.0, 0.3333, 0.4754], ["Ga", 0.1667, 0.6667, 0.4335], ["Ga", 0.3333, 1.0, 0.4335], ["Ga", 0.1667, 0.1667, 0.4335], ["Ga", 0.3333, 0.5, 0.4335], ["Ga", 0.5, 0.8333, 0.4335], ["Ga", 0.5, 0.3333, 0.4335], ["Ga", 0.6667, 0.6667, 0.4335], ["Ga", 0.8333, 1.0, 0.4335], ["Ga", 0.6667, 0.1667, 0.4335], ["Ga", 0.8333, 0.5, 0.4335], ["Ga", 0.0, 0.8333, 0.4335], ["Ga", 1.0, 0.3333, 0.4335], ["N", 0.0, 0.5, 0.4198], ["N", 0.1667, 0.8333, 0.4198], ["N", 0.0, 0.0, 0.4198], ["N", 0.1667, 0.3333, 0.4198], ["N", 0.3333, 0.6667, 0.4198], ["N", 0.3333, 0.1667, 0.4198], ["N", 0.5, 0.5, 0.4198], ["N", 0.6667, 0.8333, 0.4198], ["N", 0.5, 0.0, 0.4198], ["N", 0.6667, 0.3333, 0.4198], ["N", 0.8333, 0.6667, 0.4198], ["N", 0.8333, 0.1667, 0.4198], ["Ga", 0.0, 0.5, 0.378], ["Ga", 0.1667, 0.8333, 0.378], ["Ga", 0.0, 0.0, 0.378], ["Ga", 0.1667, 0.3333, 0.378], ["Ga", 0.3333, 0.6667, 0.378], ["Ga", 0.3333, 0.1667, 0.378], ["Ga", 0.5, 0.5, 0.378], ["Ga", 0.6667, 0.8333, 0.378], ["Ga", 0.5, 0.0, 0.378], ["Ga", 0.6667, 0.3333, 0.378], ["Ga", 0.8333, 0.6667, 0.378], ["Ga", 0.8333, 0.1667, 0.378], ["N", 0.1667, 0.6667, 0.3643], ["N", 0.3333, 1.0, 0.3643], ["N", 0.1667, 0.1667, 0.3643], ["N", 0.3333, 0.5, 0.3643], ["N", 0.5, 0.8333, 0.3643], ["N", 0.5, 0.3333, 0.3643], ["N", 0.6667, 0.6667, 0.3643], ["N", 0.8333, 1.0, 0.3643], ["N", 0.6667, 0.1667, 0.3643], ["N", 0.8333, 0.5, 0.3643], ["N", 0.0, 0.8333, 0.3643], ["N", 1.0, 0.3333, 0.3643], ["H", 0.3333, 1.0, 0.3424], ["H", 0.1667, 0.1667, 0.3424], ["H", 0.3333, 0.5, 0.3424], ["H", 0.5, 0.8333, 0.3424], ["H", 0.6667, 0.6667, 0.3424], ["H", 0.6667, 0.1667, 0.3424], ["H", 0.8333, 0.5, 0.3424], ["H", 0.0, 0.8333, 0.3424], ["H", 1.0, 0.3333, 0.3424], ["Ga", 0.0011, 0.4954, 0.0057], ["Ga", 0.1634, 0.8292, 0.9992], ["Ga", 0.0012, 0.0058, 0.9997], ["Ga", 0.1667, 0.334, 0.0014], ["Ga", 0.3351, 0.6627, 0.0011], ["Ga", 0.3316, 0.1662, 0.0001], ["Ga", 0.5031, 0.4946, 0.0002], ["Ga", 0.6617, 0.8281, 0.9988], ["Ga", 0.5008, 0.9942, 0.9999], ["Ga", 0.6635, 0.3258, 0.9986], ["Ga", 0.8354, 0.6702, 0.9997], ["Ga", 0.8279, 0.1618, 0.0005], ["N", 0.1671, 0.6636, 0.0141], ["N", 0.3322, 0.9963, 0.0121], ["N", 0.168, 0.1687, 0.0148], ["N", 0.3375, 0.4971, 0.0141], ["N", 0.4993, 0.8289, 0.0146], ["N", 0.5021, 0.3297, 0.0142], ["N", 0.6662, 0.6649, 0.0138], ["N", 0.8278, 0.9946, 0.0131], ["N", 0.6642, 0.1635, 0.0143], ["N", 0.8326, 0.4982, 0.012], ["N", 0.001, 0.8372, 0.0132], ["N", 0.9947, 0.3269, 0.0154], ["Ga", 0.1681, 0.6677, 0.0561], ["Ga", 0.3337, 0.9999, 0.0547], ["Ga", 0.1671, 0.1669, 0.0558], ["Ga", 0.3346, 0.4996, 0.0556], ["Ga", 0.5009, 0.8333, 0.0557], ["Ga", 0.5002, 0.3329, 0.0555], ["Ga", 0.666, 0.6669, 0.0552], ["Ga", 0.8321, 0.9986, 0.055], ["Ga", 0.6663, 0.1663, 0.0555], ["Ga", 0.8313, 0.4995, 0.0554], ["Ga", 0.0002, 0.8345, 0.0551], ["Ga", 0.9991, 0.3311, 0.0567], ["N", 0.0, 0.5, 0.0692], ["N", 0.1667, 0.8333, 0.0692], ["N", 0.0, 0.0, 0.0692], ["N", 0.1667, 0.3333, 0.0692], ["N", 0.3333, 0.6667, 0.0692], ["N", 0.3333, 0.1667, 0.0692], ["N", 0.5, 0.5, 0.0692], ["N", 0.6667, 0.8333, 0.0692], ["N", 0.5, 0.0, 0.0692], ["N", 0.6667, 0.3333, 0.0692], ["N", 0.8333, 0.6667, 0.0692], ["N", 0.8333, 0.1667, 0.0692], ["Ga", 0.0, 0.5, 0.1111], ["Ga", 0.1667, 0.8333, 0.1111], ["Ga", 0.0, 0.0, 0.1111], ["Ga", 0.1667, 0.3333, 0.1111], ["Ga", 0.3333, 0.6667, 0.1111], ["Ga", 0.3333, 0.1667, 0.1111], ["Ga", 0.5, 0.5, 0.1111], ["Ga", 0.6667, 0.8333, 0.1111], ["Ga", 0.5, 0.0, 0.1111], ["Ga", 0.6667, 0.3333, 0.1111], ["Ga", 0.8333, 0.6667, 0.1111], ["Ga", 0.8333, 0.1667, 0.1111], ["N", 0.1667, 0.6667, 0.1248], ["N", 0.3333, 1.0, 0.1248], ["N", 0.1667, 0.1667, 0.1248], ["N", 0.3333, 0.5, 0.1248], ["N", 0.5, 0.8333, 0.1248], ["N", 0.5, 0.3333, 0.1248], ["N", 0.6667, 0.6667, 0.1248], ["N", 0.8333, 1.0, 0.1248], ["N", 0.6667, 0.1667, 0.1248], ["N", 0.8333, 0.5, 0.1248], ["N", 0.0, 0.8333, 0.1248], ["N", 1.0, 0.3333, 0.1248], ["Ga", 0.1667, 0.6667, 0.1667], ["Ga", 0.3333, 1.0, 0.1667], ["Ga", 0.1667, 0.1667, 0.1667], ["Ga", 0.3333, 0.5, 0.1667], ["Ga", 0.5, 0.8333, 0.1667], ["Ga", 0.5, 0.3333, 0.1667], ["Ga", 0.6667, 0.6667, 0.1667], ["Ga", 0.8333, 1.0, 0.1667], ["Ga", 0.6667, 0.1667, 0.1667], ["Ga", 0.8333, 0.5, 0.1667], ["Ga", 0.0, 0.8333, 0.1667], ["Ga", 1.0, 0.3333, 0.1667], ["N", 0.0, 0.5, 0.1804], ["N", 0.1667, 0.8333, 0.1804], ["N", 0.0, 0.0, 0.1804], ["N", 0.1667, 0.3333, 0.1804], ["N", 0.3333, 0.6667, 0.1804], ["N", 0.3333, 0.1667, 0.1804], ["N", 0.5, 0.5, 0.1804], ["N", 0.6667, 0.8333, 0.1804], ["N", 0.5, 0.0, 0.1804], ["N", 0.6667, 0.3333, 0.1804], ["N", 0.8333, 0.6667, 0.1804], ["N", 0.8333, 0.1667, 0.1804], ["Ga", 0.0, 0.5, 0.2222], ["Ga", 0.1667, 0.8333, 0.2222], ["Ga", 0.0, 0.0, 0.2222], ["Ga", 0.1667, 0.3333, 0.2222], ["Ga", 0.3333, 0.6667, 0.2222], ["Ga", 0.3333, 0.1667, 0.2222], ["Ga", 0.5, 0.5, 0.2222], ["Ga", 0.6667, 0.8333, 0.2222], ["Ga", 0.5, 0.0, 0.2222], ["Ga", 0.6667, 0.3333, 0.2222], ["Ga", 0.8333, 0.6667, 0.2222], ["Ga", 0.8333, 0.1667, 0.2222], ["N", 0.1667, 0.6667, 0.2359], ["N", 0.3333, 1.0, 0.2359], ["N", 0.1667, 0.1667, 0.2359], ["N", 0.3333, 0.5, 0.2359], ["N", 0.5, 0.8333, 0.2359], ["N", 0.5, 0.3333, 0.2359], ["N", 0.6667, 0.6667, 0.2359], ["N", 0.8333, 1.0, 0.2359], ["N", 0.6667, 0.1667, 0.2359], ["N", 0.8333, 0.5, 0.2359], ["N", 0.0, 0.8333, 0.2359], ["N", 1.0, 0.3333, 0.2359], ["H", 0.3333, 1.0, 0.2577], ["H", 0.1667, 0.1667, 0.2577], ["H", 0.3333, 0.5, 0.2577], ["H", 0.5, 0.8333, 0.2577], ["H", 0.6667, 0.6667, 0.2577], ["H", 0.6667, 0.1667, 0.2577], ["H", 0.8333, 0.5, 0.2577], ["H", 0.0, 0.8333, 0.2577], ["H", 1.0, 0.3333, 0.2577], ["Ti", 0.6515, 0.6651, 0.6594], ["O", 0.8199, 0.6825, 0.9611], ["Ti", 0.6614, 0.1467, 0.9373], ["O", 0.6652, 0.6476, 0.7911], ["Ti", 0.1662, 0.6809, 0.6567], ["O", 0.3929, 0.0198, 0.863], ["O", 0.7096, 0.8395, 0.7348], ["Ti", 0.3476, 0.5213, 0.6645], ["O", 0.6749, 0.5796, 0.8495], ["O", 0.3456, 0.1845, 0.7541], ["O", 0.0262, 0.0326, 0.6386], ["O", 0.6987, 0.3796, 0.6398], ["Y", 0.3415, 0.7049, 0.8161], ["Ti", 0.7874, 0.7038, 0.8238], ["Y", 0.6798, 0.2441, 0.7175], ["Ti", 0.865, 0.0599, 0.8281], ["Ti", 0.4871, 0.8088, 0.9347], ["O", 0.0409, 0.1221, 0.8152], ["Ti", 0.0405, 0.6003, 0.8287], ["O", 0.0155, 0.0746, 0.9637], ["O", 0.1576, 0.7884, 0.7357], ["O", 0.4518, 0.087, 0.8022], ["O", 0.8006, 0.8755, 0.8308], ["O", 0.7503, 0.9598, 0.6902], ["O", 0.8289, 0.1792, 0.9609], ["O", 0.2054, 0.3166, 0.7415], ["O", 0.8093, 0.1432, 0.6403], ["O", 0.5023, 0.3689, 0.8039], ["O", 0.5747, 0.9692, 0.9109], ["O", 0.0859, 0.9124, 0.7831], ["O", 0.9496, 0.6606, 0.9101], ["O", 0.4893, 0.1421, 0.9208], ["Ti", 0.2517, 0.6995, 0.7199], ["O", 0.2022, 0.9079, 0.9027], ["Ti", 0.822, 0.6087, 0.8819], ["O", 0.4986, 0.6551, 0.6823], ["O", 0.786, 0.2474, 0.91], ["O", 0.2394, 0.3559, 0.8604], ["Ti", 0.6699, 1.0, 0.6572], ["O", 0.3287, 0.8069, 0.9211], ["Ti", 0.3865, 0.3101, 0.7209], ["O", 0.9405, 0.8519, 0.7138], ["O", 0.1237, 0.0856, 0.8744], ["Ti", 0.7827, 0.3291, 0.8756], ["O", 0.2975, 0.6334, 0.6375], ["O", 0.1351, 0.4931, 0.8278], ["O", 0.6887, 0.6426, 0.9048], ["O", 0.9323, 0.1037, 0.9103], ["O", 0.8302, 0.4121, 0.6908], ["O", 0.3755, 0.5921, 0.7792], ["Y", 0.4786, 0.5147, 0.8775], ["Ti", 0.9978, 0.1974, 0.9427], ["O", 0.1381, 0.3808, 0.9655], ["Ti", 0.2003, 0.4385, 0.7673], ["O", 0.5168, 0.8952, 0.831], ["O", 0.5789, 0.036, 0.6914], ["O", 0.797, 0.6678, 0.6375], ["Ti", 0.8613, 0.1728, 0.764], ["Ti", 0.2406, 0.5113, 0.9344], ["O", 0.331, 0.1963, 0.9618], ["O", 0.3473, 0.6622, 0.9624], ["O", 0.7794, 0.098, 0.8004], ["O", 0.3182, 0.1612, 0.6404], ["Ti", 0.895, 0.9859, 0.7144], ["Ti", 0.4969, 0.2401, 0.7794], ["O", 0.4761, 0.2329, 0.7012], ["O", 0.9161, 0.5, 0.8599], ["O", 0.0216, 0.3179, 0.7819], ["Ti", 0.1597, 0.1545, 0.6603], ["O", 0.3021, 0.3641, 0.6892], ["Ti", 0.4778, 0.5217, 0.8004], ["O", 0.2693, 0.8204, 0.6879], ["Ti", 0.398, 0.979, 0.9011], ["Ti", 0.0783, 0.2069, 0.8845], ["O", 0.9413, 0.0688, 0.7515], ["Ti", 0.1248, 0.7383, 0.9257], ["Y", 0.0805, 0.3517, 0.7055], ["O", 0.0102, 0.6891, 0.679], ["O", 0.8901, 0.6381, 0.7523], ["Y", 0.1411, 0.1254, 0.7745], ["O", 0.9977, 0.542, 0.6387], ["O", 0.8905, 0.2684, 0.7303], ["O", 0.5116, 0.4588, 0.7381], ["O", 0.5378, 0.9782, 0.9623], ["O", 0.6679, 0.0571, 0.7461], ["O", 0.4246, 0.3521, 0.9089], ["O", 0.1451, 0.6648, 0.7912], ["Ti", 0.6692, 0.6531, 0.9429], ["O", 0.2077, 0.5642, 0.6858], ["O", 0.6519, 0.2978, 0.7603], ["Y", 0.7179, 0.647, 0.7368], ["O", 0.1562, 0.5283, 0.7389], ["O", 0.1202, 0.5616, 0.9246], ["O", 0.5184, 0.9994, 0.6379], ["O", 0.4954, 0.5257, 0.6388], ["O", 0.0316, 0.1355, 0.6931], ["O", 0.2149, 0.8391, 0.6365], ["Y", 0.3916, 0.0454, 0.6695], ["Ti", 0.5257, 0.0561, 0.834], ["O", 0.4264, 0.6304, 0.9142], ["O", 0.1569, 0.3314, 0.9161], ["O", 0.6413, 0.2901, 0.9596], ["O", 0.9289, 0.7594, 0.8584], ["O", 0.6885, 0.4091, 0.8876], ["O", 0.1851, 0.7459, 0.8447], ["O", 0.5344, 0.4856, 0.9606], ["O", 0.6645, 0.8378, 0.6395], ["O", 0.1895, 0.0178, 0.6869], ["O", 0.4242, 0.7864, 0.7322], ["Ti", 0.8244, 0.5167, 0.6635], ["O", 0.9631, 0.2186, 0.8546], ["Ti", 0.1368, 0.3284, 0.829], ["Ti", 0.0404, 0.7372, 0.7734], ["Ti", 0.6053, 0.916, 0.7218], ["O", 0.2595, 0.3484, 0.7984], ["O", 0.6884, 0.1967, 0.849], ["O", 0.6366, 0.7932, 0.9584], ["Y", 0.147, 0.9221, 0.8581], ["Ti", 0.4749, 0.2959, 0.9389], ["O", 0.922, 0.654, 0.8093], ["Ti", 0.0964, 0.8395, 0.7019], ["O", 0.4446, 0.5868, 0.8332], ["O", 0.7126, 0.5927, 0.6873], ["O", 0.1864, 0.329, 0.6416], ["O", 0.1271, 0.7858, 0.9617]]}, "definitions": "The barrier for holes is the channel's valence edge less the insulator's, and that for electrons is the insulator's conduction edge less the channel's. By our own rule, the glass's valence edge passes over one filled level for every 20 anions, which in oxides usually puts it 0.2 to 0.7 eV under the highest, and with nitrogen can put it further. Its conduction edge passes over up to as many empty levels that are spread over fewer than ten atoms.", "notes_on_the_results": {"known_limit": "Against 12 measured cases on GaN and SiC, ten of this method's conduction edges were within about 0.8 eV, as often high as low. MgO's was about 3 eV too low, and that of an oxide of Al and Ti 1.5 eV too high. So a change in the barrier for electrons between insulators was no better than predicting none. "}, "run_times": ["r²SCAN and HSE06 on the channel's crystal (4 atoms): 11 s on 16 vCPUs (Intel Xeon).", "melt, quench and vibrations of the glass with PET-MAD, 6 runs (116 atoms): 1,840 to 1,941 s each on 4 vCPUs (AMD EPYC).", "r²SCAN relaxation of the glass in the DFT code, 6 runs (116 atoms): 172 to 366 s each on 16 vCPUs (AMD EPYC).", "levels of the glass in the DFT code, once with HSE06 and twice with dielectric-dependent PBE0, 6 runs (116 atoms): 298 to 775 s each on 16 vCPUs (AMD EPYC, Intel Xeon).", "melt and quench of the insulator on the channel with PET-MAD, 10 runs (293 atoms): 1,028 to 1,683 s each on 16 vCPUs (AMD EPYC).", "r²SCAN relaxation of the stack in the DFT code, 10 runs (383 atoms): 350 to 833 s each on 16 vCPUs (AMD EPYC)."]}